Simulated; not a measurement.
{"formula": "BAs", "space_group": "F-43m", "property": "a first look at the phonon spectrum and its stability", "method": {"name": "harmonic phonons in a learned potential, starting from the crystal as relaxed in r²SCAN", "program": "the learned potential PET-OMAD", "settings": {"potential": "PET-OMAD"}, "run_in": "PET-OMAD", "by_quantity": ["standard entropy: PET-OMAD, harmonic, on a structure that the potential relaxed and DFT didn't, at 298 K", "heat capacity: PET-OMAD, harmonic, at constant volume, on a structure that the potential relaxed and DFT didn't, at 298 K", "highest phonon at Γ without LO–TO splitting: PET-OMAD, harmonic, on a structure that the potential relaxed and DFT didn't"], "in_general": "The potential, and not DFT, relaxes the crystal. Force constants come from moving each atom in a supercell. A potential has no electric fields or spins, so the LO–TO splitting is missing. In PET-MAD, 14 of 217 non-magnetic crystals known at room temperature have imaginary modes, and nine in ten of the stable ones' entropies lie within 8% of measured ones (CRC Handbook; Robie and Hemingway, 1995). The potential gives the forces, and no DFT is run. Our own scripts relax the crystal, and find the force constants and frequencies at the calculated wavevectors. phonopy interpolates, and the scripts sum over its modes."}, "notes": ["Dispersion: every mode's frequency in cm⁻¹ along three lines from Γ, in the reciprocal axes of the conventional cell, up to the wave that doubles the primitive cell. A point with * is interpolated."], "values": {"has_no_imaginary_phonon_by_a_learned_potential": true, "lowest_optical_phonon_at_Γ_(negative_if_imaginary)_by_a_learned_potential_in_cm⁻¹": 688, "highest_phonon_at_Γ_without_the_LO_shift_by_a_learned_potential_in_cm⁻¹": 688, "lowest_phonon_among_the_waves_that_double_the_cell_(negative_if_imaginary)_by_a_learned_potential_in_cm⁻¹": 125, "most_imaginary_phonon_(negative_or_0_if_there_is_none)_by_a_learned_potential_in_cm⁻¹": 0, "top_of_the_phonon_spectrum_by_a_learned_potential_in_cm⁻¹": 728, "mean_phonon_frequency_by_a_learned_potential_in_cm⁻¹": 424, "ratio_of_the_lowest_phonon_gap's_upper_edge_to_its_lower_(1_if_there_is_no_gap)_by_a_learned_potential": 1.95, "zero-point_energy_by_a_learned_potential_in_meV_per_atom": 78.9, "vibrational_entropy_at_298_K_by_a_learned_potential_in_J/(K·mol_of_atoms)": 16.6, "harmonic_heat_capacity_at_298_K_by_a_learned_potential_in_J/(K·mol_of_atoms)": 17.3}, "structure": {"cell": {"a": 4.784}, "sites": [["B", "4a", 0, 0, 0], ["As", "4c", 0.25, 0.25, 0.25]], "relaxed_in": "r²SCAN", "starting_structure": "a measured one from the Crystallography Open Database"}, "notes_on_the_results": {"notes": ["Harmonic phonons in the learned potential PET-OMAD, which learned PBEsol, from moving each atom in a supercell at least 16 Å across. The potential itself relaxed the crystal, to 13.63 Å³ per atom, and every value here is for that structure, which DFT didn't relax. The potential has no electric fields, so a polar insulator's LO–TO splitting is missing, and the top of its spectrum may be too low.", "Stability: no mode is imaginary at the wavevectors that were calculated, and the interpolation finds none between them, though it can miss a weak instability to a uniform strain.", "At Γ the optical modes are at 688 (×3) cm⁻¹. The whole spectrum's top is 728 cm⁻¹.", "On the zone's boundary, where a wave doubles the cell, the lowest mode at each point is 125 cm⁻¹ at L and 178 cm⁻¹ at X. The softest has 90% of its kinetic energy on As and 10% on B, and moves the atoms mostly across the wavevector. As moves furthest.", "Branches, with each element's share of their kinetic energy: 3 from 0 to 313 cm⁻¹ (94% As); 3 from 611 to 728 cm⁻¹ (94% B). The gap between them is 298 cm⁻¹ wide, and the frequency of its upper edge is 1.95 times that of its lower edge.", "The mean frequency is 424 cm⁻¹. By element it is 622 for B and 227 for As. At 298 K the root-mean-square displacement along one axis is 0.069 Å for B and 0.059 Å for As.", "The zero-point energy is 78.9 meV per atom, and the vibrational free energy, with it, is 57 meV per atom at 298 K, −19 at 600 K and −173 at 1000 K. At 298 K the entropy is 16.6 and the heat capacity at constant volume 17.3 J/(K·mol of atoms), which is 69% of 3R. These leave out anharmonicity, thermal expansion and any part of the electrons or spins.", "Along (ζ, 0, 0), ζ = 0: 0 (×3), 688 (×3); ζ = 1/4*: 83 (×2), 116, 671 (×2), 691; ζ = 1/2: 140 (×2), 220, 637 (×2), 706; ζ = 3/4*: 168 (×2), 287, 619 (×2), 717; ζ = 1: 178 (×2), 313, 615 (×2), 728.", "Along (ζ, ζ, 0), ζ = 0: as above; ζ = 1/4: 91, 118, 164, 663, 667, 682; ζ = 1/2: 147, 206, 248, 630, 637, 680; ζ = 3/4: 171, 231, 278, 613, 621, 697; ζ = 1: 178 (×2), 313, 615 (×2), 728.", "Along (ζ, ζ, ζ), ζ = 0: as above; ζ = 1/8*: 61 (×2), 112, 678 (×2), 683; ζ = 1/4*: 100 (×2), 212, 662 (×2), 682; ζ = 3/8*: 119 (×2), 279, 655 (×2), 691; ζ = 1/2: 125 (×2), 302, 654 (×2), 697."]}, "run_times": {"this_calculation": ["The learned potential PET-OMAD, relaxation, and finite-displacement phonons in a supercell (256 atoms, 12 displacements): 14 s on 4 vCPUs (AMD EPYC).", "phonopy, phonon spectrum and thermal properties from given force constants (2 atoms): 2 s on 4 vCPUs (Intel Xeon).", "phonopy, phonon dispersion from given force constants (2 atoms): 2 s on 4 vCPUs (Intel Xeon).", "Together these used 72 vCPU-seconds."]}}